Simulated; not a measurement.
{"formula": "Tb7MnBr12", "space_group": "R-3", "property": "band gap", "method": {"name": "HSE06, without phonons or spin–orbit coupling", "program": "our DFT code", "known_error": "In our tests on 44 magnetic insulators of 3d metals, HSE06 missed the measured gap, mostly an edge of absorption, by 0.7 eV on average, and was usually too wide."}, "notes": ["Whether the gap is direct is judged in the zone of the magnetic cell, which is twice as large as the crystal's primitive cell and folds its bands.", "Real 4f levels can lie within the gap, and absorb light below it.", "HSE06 can hold up moments and open a false gap in a compound that is really a metal, as many with one d electron or a mixed valence are.", "The remaining notes are on the crystal's structure and ground state.", "Tb is calculated as trivalent, with its 4f electrons held in the core, so their moment and levels are left out. Its PAW file is pslibrary's, regenerated with an added f projector that was set by agreement with VASP.", "r²SCAN+rVV10 can choose the wrong magnetic order, or give one to a crystal that really has none."], "caution": "Some of these results are doubtful; see the notes after them.", "values": {"band_gap_eV": 0.79, "gap_type": "direct", "least_direct_gap_eV": 0.79}, "structure": {"cell": {"a": 14.52, "c": 10.101}, "sites": [["Tb", "3a", 0, 0, 0], ["Tb", "18f", 0.0453, 0.1675, 0.3518], ["Mn", "3b", 0, 0, 0.5], ["Br", "18f", 0.0174, 0.5872, 0.1605], ["Br", "18f", 0.0493, 0.179, 0.8427]], "relaxed_in": "r²SCAN+rVV10", "starting_structure": "a calculated one from the Materials Project"}, "ground_state": {"method": "r²SCAN+rVV10", "program": "our DFT code", "energy_above_hull_meV_per_atom": 23, "band_gap_eV": 0.38, "magnetic_order_without_4f_moments": "antiferromagnetic"}, "notes_on_the_results": {"notes": ["HSE06's state is the lower of two that were found with the d or f orbitals filled differently, by 42 meV per atom."]}, "run_times": {"this_property": ["Our DFT code, HSE06 single point with band energies, with its SCF unconverged (40 atoms, 4 k-points, bands at 3 k-points, spin-polarised): 3.1 min on 32 vCPUs (AMD EPYC).", "Our DFT code, HSE06 single point with band energies, 2 runs (40 atoms, 4 k-points, bands at 3 k-points, spin-polarised): 16 to 24 min each on 32 vCPUs (AMD EPYC).", "Our DFT code, PBEsol+U single point, 2 runs (40 atoms, 4 k-points, spin-polarised): 34 to 39 s each on 4 vCPUs (AMD EPYC).", "Our DFT code, PBEsol+U search for the lowest filling of the orbitals (40 atoms, 4 k-points, spin-polarised, light settings): 44 s on 4 vCPUs (AMD EPYC).", "Together these used 23 vCPU-hours."]}}